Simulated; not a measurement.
{"property": "hyperfine couplings of a paramagnetic defect, as ESR and ENDOR would see them", "host": "wurtzite GaN", "formula": "GaN", "defect": "O on a site of N next to an interstitial F", "symbol": "O_N–F_i", "charge": 1, "spin_S": "1/2", "method": "Every coupling is calculated by DFT, and not measured, in the plane-wave PAW program VASP 6.6.1 (a patched build), with the tensors as in Szász, Hornos, Marsman and Gali (Phys. Rev. B 88, 075202). Each is under its method's name: the screened hybrid HSE06; DD-PBE0, an unscreened hybrid with a share of 1/ε∞ = 0.184 of exact exchange (with ε∞ from r²SCAN in our DFT code); the meta-GGA r²SCAN; or the GGA PBEsol. With less exact exchange a trapped carrier tends to spread further. The cell has 156 sites, on r²SCAN's lattice from our DFT code, with the Γ point alone, a cutoff of 405 eV and the PAW files F, Ga_d_GW, N and O. The starting structure and the spin came from an earlier search over sites, shapes and spins, in r²SCAN and HSE06 in our DFT code. HSE06 relaxed it at that spin, aiming at forces under 0.05 eV/Å. Each method was then made self-consistent at that one structure and spin, from HSE06's orbitals. To show the one k-point's error, which is probably smaller in the hybrids, PBEsol was also run on a 2×2×2 Monkhorst–Pack mesh. The contact term includes VASP's perturbative term for the core's polarisation at F, N and O, which VASP finds with a GGA's potential in every method. It leaves out the frozen core's polarisation at Ga. The calculation is scalar-relativistic, with no spin–orbit coupling, and so has no g shift and no orbital term. It has no vibrations either. Nuclear spins, moments and abundances are from EasySpin's table, after Stone (IAEA INDC(NDS)-0658 and 0650).", "lab_check": "For nuclei other than transition-metal guests' own, the method passed its check against 73 measured couplings of 45 centres: HSE06's median error in a coupling's size was 7%, with 65 within 30%. DD-PBE0's was 7%, r²SCAN's 10% and PBEsol's 19%. HSE06's median error in 16 measured quadrupole couplings' sizes was 8%, and 58 of 71 centres had the point group of their source's model. Signs weren't checked, and many of the measured values were read from abstracts or from others' tables. Another 8 measured centres have no finished calculation.", "known_error": "In tests in HSE06 on a few centres, the largest coupling of the atom with the most spin changed by up to 7% in a cell twice as large (5 centres, in SiC, AlN, Si₃N₄ and HfO₂), by up to 3% with a higher cutoff and finer grids (9 centres), and by under 1% when relaxed further (10). In the first two of those tests, weaker couplings changed by up to 11% and 6%. All of those were at the Γ point. For five more centres in smaller cells of InGaZnO₄, In₂O₃ and ZnO, three of them at a mean-value point, the higher cutoff and finer grids changed none by over 4%. In narrower gaps the spin reaches further, and the errors are larger: for Se⁺ in Si, in PBEsol, 512 sites on a mesh changed the nearest Si's coupling by about 20%, and a weaker one by over a factor of two. Each PAW file was tested on a few small radicals or free ions, against all-electron X2C in PySCF in the same functional, with the coupling's operator by our own code. Each isotope below has VASP's error in a for the worst test with s-like spin, and for the worst with pure p or d spin, whose a comes from polarisation alone, where there was such a test. Those errors are percentages of the all-electron HSE06 value, and a positive one lies on the side away from zero. With p or d spin, much of r²SCAN's and PBEsol's difference from HSE06 in a is this error in the core's treatment, so b and the atoms' spins compare the functionals more fairly. The field gradients weren't tested in that way. Quadrupole couplings of B, Zn, Ga, Ge and In may be somewhat off. Searching 61 defects again, with three times the random moves, found a lower state at 7 of their 183 stable charges (4%).", "definitions": "Couplings are for H = S·A·I, with the state's whole spin S, and include the sign of the isotope's magnetic moment. The isotropic part a is the contact term. The axial part b is half of the dipolar principal value of largest size, so an axial tensor has a + 2b along its axis and a − b across it. At g = 2, 28.0 MHz splits a line by 1 mT. Vzz is the electric field gradient's principal value of largest size, and η is |Vxx − Vyy|/|Vzz|. In the methods other than HSE06, b and Vzz are from the principal values whose axes lie nearest to HSE06's. An atom's spin is the net spin, in electrons, of all the space that is nearer to it than to any other atom, so a vacancy's is shared among its neighbours. The parts by angular momentum are those within its PAW sphere, which misses much of a diffuse orbital and can take in some of a neighbour's. Places are in Å from the defect's middle. They and the axes are in the Cartesian frame of the primitive cell below. A small v is a vacancy.", "notes": ["In the search this charge was never the lowest, at any Fermi level in the gap, so it would be seen only out of equilibrium, as after light or irradiation."], "structure_in_HSE06": {"in_words": "One O lies on a 4-fold site of N, with 4 Ga at 1.94 to 2.14 Å and 1 F at 2.32 Å. One F lies between the sites, with 3 Ga at 1.84 to 2.38 Å, 1 N at 2.18 Å and 1 O at 2.32 Å. Those two atoms are 2.32 Å apart. Of the host's other atoms, these have drawn apart: Ga–N from 1.95 to 3.00 Å.", "atoms_as_element_x_y_z_spin": ["O -0.57 0.56 -0.84 0.00", "F 0.57 -0.56 0.84 0.06", "Ga -0.41 -1.40 -0.47 0.00", "Ga -0.49 0.52 -2.78 0.00", "Ga -2.13 1.43 0.01 0.00", "Ga 1.17 1.39 0.09 0.00", "N -0.53 -1.43 2.52 0.82", "Ga -0.45 0.51 2.71 -0.01", "N 1.13 1.46 2.04 0.00", "Ga 2.69 -1.39 0.04 0.00", "N 1.19 -2.38 -0.76 0.00", "N 2.73 -1.39 2.00 0.00", "Ga 1.17 -2.32 2.70 -0.01"]}, "spin_on_all_atoms_by_element": {"HSE06": {"F": 0.06, "Ga": -0.01, "N": 0.95, "O": 0.0}, "DD-PBE0": {"F": 0.06, "Ga": -0.01, "N": 0.94, "O": 0.0}, "r²SCAN": {"F": 0.06, "Ga": -0.01, "N": 0.95, "O": 0.0}, "PBEsol": {"F": 0.07, "Ga": 0.01, "N": 0.92, "O": 0.0}, "PBEsol on the mesh": {"F": 0.07, "Ga": 0.01, "N": 0.92, "O": 0.0}}, "isotopes": {"¹⁹F": {"I": "1/2", "γ/2π_MHz/T": 40.078, "natural_abundance_percent": 100.0, "tests_on_radicals": {"with s-like spin": {"all_electron_a_in_HSE06_MHz": 999, "VASP's_error_percent": {"HSE06": -1, "r²SCAN": 7, "PBEsol": 0}}, "with pure p spin": {"all_electron_a_in_HSE06_MHz": 153, "VASP's_error_percent": {"HSE06": 32, "r²SCAN": 205, "PBEsol": 59}}, "VASP's_error_in_b_in_HSE06_percent": 1}}, "¹⁷O": {"I": "5/2", "γ/2π_MHz/T": -5.774, "Q_barn": -0.0256, "natural_abundance_percent": 0.038, "tests_on_radicals": {"with s-like spin": {"all_electron_a_in_HSE06_MHz": -275, "VASP's_error_percent": {"HSE06": 3, "r²SCAN": 15, "PBEsol": 6}}, "with pure p spin": {"all_electron_a_in_HSE06_MHz": -58.8, "VASP's_error_percent": {"HSE06": 5, "r²SCAN": 69, "PBEsol": 19}}, "VASP's_error_in_b_in_HSE06_percent": 2}}, "¹⁴N": {"I": "1", "γ/2π_MHz/T": 3.078, "Q_barn": 0.02044, "natural_abundance_percent": 99.632, "tests_on_radicals": {"with s-like spin": {"all_electron_a_in_HSE06_MHz": 127, "VASP's_error_percent": {"HSE06": 2, "r²SCAN": 13, "PBEsol": 5}}, "with pure p spin": {"all_electron_a_in_HSE06_MHz": 26.2, "VASP's_error_percent": {"HSE06": 6, "r²SCAN": 67, "PBEsol": 22}}, "VASP's_error_in_b_in_HSE06_percent": 3}}, "⁶⁹Ga": {"I": "3/2", "γ/2π_MHz/T": 10.248, "Q_barn": 0.171, "natural_abundance_percent": 60.108, "tests_on_radicals": {"with s-like spin": {"all_electron_a_in_HSE06_MHz": 1783, "VASP's_error_percent": {"HSE06": -1, "r²SCAN": -3, "PBEsol": 0}}, "with pure p spin": {"all_electron_a_in_HSE06_MHz": -310, "VASP's_error_percent": {"HSE06": 22, "r²SCAN": 31, "PBEsol": 5}}, "VASP's_error_in_b_in_HSE06_percent": -2}}}, "about_the_shells": "No symmetry was imposed on the runs. The approximate point group has those of the crystal's operations that keep the nearby atoms within 0.07 Å (0.2 Å in a flexible network, if its bonds match), and the main spins and their couplings within 15%, in HSE06 or on a mesh if one was run. Spins and tensors are averaged over it, since the supercell and its k-point often have less symmetry than the defect. Where they split like nuclei by more than that, the group found is too low. A shell is the nuclei of one element that lie about as far from the defect's middle and whose principal values match within about 5% of the largest, by symmetry or by chance. Its values are their mean, and its place, neighbours and axis are those of one of them. Only the defect's own atoms, those with the most spin and the most strongly coupled are given, and none that lies nearly as close to the defect's image in the next cell. The values are for one frozen structure, whose spin can be gathered on fewer atoms than ESR finds. A real centre that hops or tunnels between like distortions shows their average, and one on another of the host's sites may differ.", "approximate_point_group": "C1", "shells": [{"nucleus": "¹⁹F", "count": 1, "role": "the defect's own", "place_Å": "0.57 -0.56 0.84", "from_the_nearest_atom_with_the_most_spin_Å": 2.18, "neighbours": "1 Ga at 1.84 Å", "spin_on_each_atom": {"HSE06": 0.06, "DD-PBE0": 0.063, "r²SCAN": 0.064, "PBEsol": 0.072, "PBEsol on the mesh": 0.072}, "spin_in_its_sphere_in_HSE06": {"s": 0.003, "p": 0.051}, "isotropic_a_MHz": {"HSE06": 301, "DD-PBE0": 289, "r²SCAN": 306, "PBEsol": 244, "PBEsol on the mesh": 244}, "core's_part_of_a_in_HSE06_MHz": -76.7, "axial_b_MHz": {"HSE06": 118, "DD-PBE0": 122, "r²SCAN": 124, "PBEsol": 134, "PBEsol on the mesh": 135}, "principal_values_in_HSE06_MHz": [537, 183, 182], "axis_of_b_in_HSE06": "-0.62 -0.46 0.63"}, {"nucleus": "¹⁷O", "count": 1, "role": "the defect's own", "place_Å": "-0.57 0.56 -0.84", "from_the_nearest_atom_with_the_most_spin_Å": 3.91, "neighbours": "4 Ga at 1.94 to 2.14 Å", "spin_on_each_atom": {"HSE06": 0.001, "DD-PBE0": 0.001, "r²SCAN": 0.001, "PBEsol": 0.002, "PBEsol on the mesh": 0.002}, "spin_in_its_sphere_in_HSE06": {"p": 0.001}, "isotropic_a_MHz": {"HSE06": 0.33, "DD-PBE0": 0.35, "r²SCAN": 0.32, "PBEsol": 0.43, "PBEsol on the mesh": 0.12}, "core's_part_of_a_in_HSE06_MHz": 0.16, "axial_b_MHz": {"HSE06": -0.37, "DD-PBE0": -0.39, "r²SCAN": -0.4, "PBEsol": -0.5, "PBEsol on the mesh": -0.46}, "principal_values_in_HSE06_MHz": [0.74, 0.65, -0.41], "axis_of_b_in_HSE06": "0.45 -0.36 0.82", "quadrupole_coupling_eQVzz/h_MHz": {"HSE06": -2.35, "DD-PBE0": -2.33, "r²SCAN": -2.3, "PBEsol": -2.24, "PBEsol on the mesh": -2.25}, "η_in_HSE06": 0.87}, {"nucleus": "¹⁴N", "count": 1, "role": "the one with the most spin in HSE06", "place_Å": "-0.53 -1.43 2.52", "neighbours": "3 Ga at 1.89 to 1.95 Å", "spin_on_each_atom": {"HSE06": 0.815, "DD-PBE0": 0.798, "r²SCAN": 0.796, "PBEsol": 0.713, "PBEsol on the mesh": 0.716}, "spin_in_its_sphere_in_HSE06": {"s": 0.022, "p": 0.544}, "isotropic_a_MHz": {"HSE06": 32.3, "DD-PBE0": 29.7, "r²SCAN": 58.5, "PBEsol": 24.0, "PBEsol on the mesh": 24.0}, "core's_part_of_a_in_HSE06_MHz": -40.0, "axial_b_MHz": {"HSE06": 39.2, "DD-PBE0": 38.6, "r²SCAN": 38.9, "PBEsol": 34.2, "PBEsol on the mesh": 34.3}, "principal_values_in_HSE06_MHz": [111, -6.94, -6.78], "axis_of_b_in_HSE06": "-0.15 -0.13 0.98", "quadrupole_coupling_eQVzz/h_MHz": {"HSE06": 4.12, "DD-PBE0": 4.01, "r²SCAN": 3.9, "PBEsol": 3.34, "PBEsol on the mesh": 3.36}, "η_in_HSE06": 0.03}, {"nucleus": "⁶⁹Ga", "count": 1, "place_Å": "-2.17 -2.36 2.68", "from_the_nearest_atom_with_the_most_spin_Å": 1.89, "neighbours": "4 N at 1.89 to 1.95 Å", "spin_on_each_atom": {"HSE06": -0.004, "DD-PBE0": -0.003, "r²SCAN": -0.005, "PBEsol": 0.001, "PBEsol on the mesh": 0.001}, "spin_in_its_sphere_in_HSE06": {"s": -0.006, "p": -0.01, "d": 0.011}, "isotropic_a_MHz": {"HSE06": -106, "DD-PBE0": -101, "r²SCAN": -108, "PBEsol": -88.6, "PBEsol on the mesh": -88.5}, "axial_b_MHz": {"HSE06": 2.12, "DD-PBE0": 2.15, "r²SCAN": 1.54, "PBEsol": 1.88, "PBEsol on the mesh": 1.88}, "principal_values_in_HSE06_MHz": [-109, -107, -102], "axis_of_b_in_HSE06": "0.89 0.41 0.21", "quadrupole_coupling_eQVzz/h_MHz": {"HSE06": 17.0, "DD-PBE0": 16.9, "r²SCAN": 16.7, "PBEsol": 16.8, "PBEsol on the mesh": 16.8}, "η_in_HSE06": 0.43}, {"nucleus": "⁶⁹Ga", "count": 1, "place_Å": "1.17 -2.32 2.70", "from_the_nearest_atom_with_the_most_spin_Å": 1.94, "neighbours": "4 N at 1.94 Å", "spin_on_each_atom": {"HSE06": -0.007, "DD-PBE0": -0.006, "r²SCAN": -0.008, "PBEsol": -0.004, "PBEsol on the mesh": -0.004}, "spin_in_its_sphere_in_HSE06": {"s": -0.005, "p": -0.011, "d": 0.005}, "isotropic_a_MHz": {"HSE06": -82.1, "DD-PBE0": -77.8, "r²SCAN": -83.2, "PBEsol": -71.9, "PBEsol on the mesh": -70.5}, "axial_b_MHz": {"HSE06": -1.96, "DD-PBE0": -1.78, "r²SCAN": -2.46, "PBEsol": -1.59, "PBEsol on the mesh": -1.58}, "principal_values_in_HSE06_MHz": [-86.1, -81.1, -79.2], "axis_of_b_in_HSE06": "0.80 -0.59 0.07", "quadrupole_coupling_eQVzz/h_MHz": {"HSE06": 15.4, "DD-PBE0": 15.2, "r²SCAN": 14.8, "PBEsol": 13.9, "PBEsol on the mesh": 13.8}, "η_in_HSE06": 0.66}, {"nucleus": "⁶⁹Ga", "count": 1, "place_Å": "-0.45 0.51 2.71", "from_the_nearest_atom_with_the_most_spin_Å": 1.95, "neighbours": "4 N at 1.94 to 1.95 Å", "spin_on_each_atom": {"HSE06": -0.007, "DD-PBE0": -0.007, "r²SCAN": -0.008, "PBEsol": -0.005, "PBEsol on the mesh": -0.005}, "spin_in_its_sphere_in_HSE06": {"s": -0.004, "p": -0.01, "d": 0.004}, "isotropic_a_MHz": {"HSE06": -76.7, "DD-PBE0": -72.5, "r²SCAN": -76.6, "PBEsol": -67.9, "PBEsol on the mesh": -66.0}, "axial_b_MHz": {"HSE06": -1.89, "DD-PBE0": -1.69, "r²SCAN": -2.32, "PBEsol": -1.37, "PBEsol on the mesh": -1.37}, "principal_values_in_HSE06_MHz": [-80.5, -75.6, -74.1], "axis_of_b_in_HSE06": "-0.08 1.00 0.05", "quadrupole_coupling_eQVzz/h_MHz": {"HSE06": 16.1, "DD-PBE0": 15.9, "r²SCAN": 15.8, "PBEsol": 14.6, "PBEsol on the mesh": 14.7}, "η_in_HSE06": 0.83}, {"nucleus": "⁶⁹Ga", "count": 1, "place_Å": "-0.47 -1.37 5.22", "from_the_nearest_atom_with_the_most_spin_Å": 2.7, "neighbours": "4 N at 1.95 to 1.96 Å", "spin_on_each_atom": {"HSE06": -0.001, "DD-PBE0": -0.001, "r²SCAN": -0.002, "PBEsol": 0.0, "PBEsol on the mesh": 0.001}, "spin_in_its_sphere_in_HSE06": {"s": -0.002, "p": -0.004, "d": 0.002}, "isotropic_a_MHz": {"HSE06": -25.4, "DD-PBE0": -22.7, "r²SCAN": -25.5, "PBEsol": -12.9, "PBEsol on the mesh": -13.8}, "axial_b_MHz": {"HSE06": 0.68, "DD-PBE0": 0.68, "r²SCAN": 0.58, "PBEsol": 0.83, "PBEsol on the mesh": 0.87}, "principal_values_in_HSE06_MHz": [-26.5, -25.6, -24.0], "axis_of_b_in_HSE06": "-0.29 -0.27 0.92", "quadrupole_coupling_eQVzz/h_MHz": {"HSE06": 2.8, "DD-PBE0": 2.73, "r²SCAN": 2.86, "PBEsol": 2.5, "PBEsol on the mesh": 2.61}, "η_in_HSE06": 0.95}, {"nucleus": "¹⁴N", "count": 1, "place_Å": "-2.09 -2.31 4.63", "from_the_nearest_atom_with_the_most_spin_Å": 2.77, "neighbours": "4 Ga at 1.93 to 1.96 Å", "spin_on_each_atom": {"HSE06": 0.071, "DD-PBE0": 0.075, "r²SCAN": 0.079, "PBEsol": 0.093, "PBEsol on the mesh": 0.092}, "spin_in_its_sphere_in_HSE06": {"s": 0.005, "p": 0.052}, "isotropic_a_MHz": {"HSE06": 12.4, "DD-PBE0": 12.0, "r²SCAN": 14.1, "PBEsol": 11.1, "PBEsol on the mesh": 11.1}, "core's_part_of_a_in_HSE06_MHz": -3.78, "axial_b_MHz": {"HSE06": 3.95, "DD-PBE0": 4.13, "r²SCAN": 4.35, "PBEsol": 4.84, "PBEsol on the mesh": 4.82}, "principal_values_in_HSE06_MHz": [20.3, 8.56, 8.44], "axis_of_b_in_HSE06": "-0.53 -0.30 0.79", "quadrupole_coupling_eQVzz/h_MHz": {"HSE06": 0.23, "DD-PBE0": 0.21, "r²SCAN": 0.21, "PBEsol": 0.17, "PBEsol on the mesh": 0.16}, "η_in_HSE06": 0.01}], "agreement_between_methods": {"about": "Each is against HSE06. The overlap is 1 − Σ|s − s′|/Σ(|s| + |s′|) over all atoms, and is 1 where their spins are the same. The counts and the mean are over the shells above that have a principal value of 5 MHz or more in HSE06, and the mean is of the changes' sizes, in the principal value whose axis lies nearest to that of HSE06's largest.", "DD-PBE0": {"overlap_of_the_atoms'_spins": 0.98, "shells_with_the_same_sign_of_a": "7 of 7", "same_strongest_shell": true, "mean_change_in_the_largest_principal_value_percent": 4}, "r²SCAN": {"overlap_of_the_atoms'_spins": 0.98, "shells_with_the_same_sign_of_a": "7 of 7", "same_strongest_shell": true, "mean_change_in_the_largest_principal_value_percent": 6}, "PBEsol": {"overlap_of_the_atoms'_spins": 0.9, "shells_with_the_same_sign_of_a": "7 of 7", "same_strongest_shell": true, "mean_change_in_the_largest_principal_value_percent": 16}}, "host_crystal": {"space_group": "P6_3mc", "primitive_cell_Å": ["3.1839 0.0000 0.0000", "-1.5920 2.7574 0.0000", "0.0000 0.0000 5.1846"], "supercell_matrix": [[3, -1, 1], [-2, -3, 2], [1, -2, -2]], "nearest_image_Å": 12.6}, "run_times": ["a rough start in PBEsol or PBEsol+U, an HSE06 relaxation, and the couplings in HSE06 and then in the three other methods, and in PBEsol on a mesh, in VASP (157 atoms): 8,388 s on 32 vCPUs (Intel Xeon)."]}